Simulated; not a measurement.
{"formula": "YAsTe", "space_group": "Pnma", "property": "electric field gradients and quadrupole couplings", "method": {"name": "r²SCAN+rVV10", "program": "our DFT code", "known_error": "In our tests on 74 crystals, 83 quadrupole couplings of various elements lay typically 10% from the measured ones, and within 25% four times in five, though small ones can be far off."}, "notes": ["The gradients are for atoms at rest. Vzz is the tensor's principal value of largest size. A coupling is the size of eQVzz/h, for the isotope's tabulated quadrupole moment Q (Stone, IAEA, INDC(NDS)-0833, 2021).", "Spin–orbit coupling is left out, which can move the gradients at and beside Te. In our tests it moved some heavy elements' by next to nothing, and Bi's in Bi₂Se₃ by over half."], "caution": "The crystal's structure or ground state is in some doubt; see the notes after the results.", "values": {"sites": {"Y": {"Vzz_1e21_V_per_m2": -0.58, "asymmetry": 0.52}, "As": {"Vzz_1e21_V_per_m2": -27.8, "asymmetry": 0.35, "Vzz_axis": "at 89° to its shortest bond (to As)", "isotope": "75As", "quadrupole_coupling_size_MHz": 209, "highest_NQR_line_MHz": 107}, "Te": {"Vzz_1e21_V_per_m2": 5.7, "asymmetry": 0.31}}}, "structure": {"cell": {"a": 7.527, "b": 4.043, "c": 9.901}, "sites": [["Y", "4c", 0.2308, 0.25, 0.1587], ["As", "4c", 0.096, 0.25, 0.4607], ["Te", "4c", 0.085, 0.25, 0.8516]], "relaxed_in": "r²SCAN+rVV10", "starting_structure": "a calculated one, made by putting other elements into a structure from the Materials Project or the Crystallography Open Database and relaxing it with the learned potential PET-OMat"}, "ground_state": {"method": "r²SCAN+rVV10", "program": "our DFT code", "energy_above_hull_meV_per_atom": 0, "magnetic_order": "none"}, "repeats": [{"of": "a calculation of field gradients", "report": ["Electric field gradients at As, by VASP in r²SCAN+rVV10, for the crystal at rest. Vzz is the tensor's principal value of largest size, in 10²¹ V/m², and η its asymmetry. C_Q is the size of eQVzz/h, for ⁷⁵As, which has spin 3/2 and Q = +311 mb. Every atom is held where it was in our DFT code's calculation of the field gradients.", "As: Vzz = −26.6 at 89° to its shortest bond (to As) and η = 0.36, so ⁷⁵As has C_Q = 200 MHz and its NQR line at 102 MHz.", "Vzz at other sites: Y −0.52, Te +5.77.", "Spin–orbit coupling is left out, which can move the gradients at and beside Te.", "In our tests in r²SCAN, gradients of over 10²¹ V/m² differed between the two codes by 2.5% in the median, and by 14% or more at one site in ten.", "The number of sites follows from the structure, which the repeat holds, so it isn't checked."]}], "notes_on_the_results": {"notes": ["By Löwdin's projections, As's p orbital along the axis of Vzz holds 1.45 electrons, and the two across it 1.02 each on average. These counts move charge from anions to cations, so they compare only between sites with like neighbours, and to about 0.03 electron. In our tests such counts followed large changes of a gradient, but not always those of about 10%.", "The remaining notes are on the crystal's structure and ground state.", "In r²SCAN+rVV10, a gap as narrow as this crystal's is often half the real one, or less."]}, "run_times": {"this_property": ["Our DFT code, r²SCAN+rVV10 single point with electric field gradients (12 atoms, 126 k-points): 22 s on 4 vCPUs (AMD EPYC).", "Our DFT code, r²SCAN+rVV10 single point (12 atoms, 126 k-points): 34 s on 4 vCPUs (AMD EPYC).", "Together these used 3.7 vCPU-minutes."]}}